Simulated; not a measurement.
{"formula": "VCo2B4", "space_group": "Immm", "property": "orbital make-up of the electronic states", "method": {"name": "r²SCAN, with Löwdin's projections of the states", "program": "our DFT code", "known_error": "In our tests on 61 crystals, our DFT code and VASP agreed within 0.05 eV on a centre and 1 point on a share nine times in ten, but another choice of orbitals often changes a share by 10 to 60% of itself, and typically moves a centre by 0.1 eV, or by 0.3 for an early metal's d and 0.7 for a metal's p."}, "notes": ["Our DFT code projects the states on free atoms' orbitals, made orthogonal by Löwdin's method, and our own script averages over energy, so counts and shares are approximate.", "A shell's centre is the mean energy of the middle 80% of its filled states, over all its element's atoms, and its marks are the means around their 10% and 90% points. Its count includes its share of the bonds, so a formally empty shell has one too.", "Energies are from the Fermi level, and states are counted down to −12 eV, or −17 for V 3d and B 2p. A shell may have gaps between its marks, so its centre is a mean and needn't be a level. Weight in a distant band can pull a mark far out, and the centre too.", "Densities of states are of both spins, and are converged to about 5%, except beside narrow peaks and in dips. Those at the Fermi level are averaged over about 0.1 eV, so beside a steep edge they take in its tail.", "The rest of the states lies in shells that aren't named, such as most elements' outer s, or in no orbital, as between the atoms. Most metals' empty p shells aren't projected on, so their neighbours' counts and shares take in part of that weight."], "structure": {"cell": {"a": 2.957, "b": 2.972, "c": 12.227}, "sites": [["V", "2a", 0, 0, 0], ["Co", "4j", 0.5, 0, 0.1851], ["B", "4i", 0, 0, 0.4289], ["B", "4j", 0.5, 0, 0.3508]], "relaxed_in": "r²SCAN", "starting_structure": "a calculated one, made by putting other elements into a structure from the Materials Project or the Crystallography Open Database and relaxing it with the learned potential PET-OMat"}, "values": {"filled_shells": {"V 3d": {"electrons_per_atom": 3.9, "centre_eV": -3.12, "lower_mark_eV": -7.9, "upper_mark_eV": -0.5}, "Co 3d": {"electrons_per_atom": 7.8, "centre_eV": -2.29, "lower_mark_eV": -5.1, "upper_mark_eV": -0.6}, "B 2p": {"electrons_per_atom": 2.6, "centre_eV": -5.72, "lower_mark_eV": -10.4, "upper_mark_eV": -2.6}}, "states_at_the_fermi_level_per_eV_per_atom": 0.3, "mean_states_per_eV_per_atom_in_ranges_from_the_fermi_level": {"−1.5 to 0 eV": 0.8, "−0.3 to 0 eV": 0.36, "0 to 0.3 eV": 0.24, "0 to 1.5 eV": 0.37}, "shares_at_the_fermi_level_percent": {"Co 3d": 52, "V 3d": 34, "B 2p": 12, "the rest": 2}, "states_at_the_fermi_level_per_eV_per_atom_of_its_element": {"V 3d": 0.72, "Co 3d": 0.54, "B 2p": 0.064}}, "ground_state": {"method": "r²SCAN", "program": "our DFT code", "energy_above_hull_meV_per_atom": 0, "magnetic_order": "none"}, "notes_on_the_results": {"notes": ["Within 1.5 eV of the Fermi level the density of states, per eV and atom and averaged over about 0.1 eV, is highest (1.38) at −0.95 eV. It stays above half of that from −1.33 to −0.43 eV. Within 1.5 eV of the Fermi level it is lowest (0.20) at +0.30 eV."]}, "run_times": {"this_property": ["Our DFT code, r²SCAN single point with density of states (7 atoms, 12×12×12 k-mesh, 23×23×23 k-mesh for the density of states): 21 s on 16 vCPUs (AMD EPYC)."]}}